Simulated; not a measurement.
{"formula": "Li7UO6", "space_group": "R3", "property": "phonon spectrum", "method": {"name": "harmonic phonons by finite displacements in r²SCAN+U", "program": "The DFT code for the forces and phonopy 4.13 for the dynamical matrices, with our own scripts for the force constants, their interpolation and the sums", "known_error": "In our tests of r²SCAN on magnetic insulators, mostly with a U, the highest optical frequency at Γ, without any longitudinal shift, was typically 1% from the measured one and at worst 35% (17 crystals), and the entropy, which lacks the spins' part, up to 22% too low (4). Those tests had phonopy's usual interpolation, and not this one, which hasn't been tested against measurement. It's least sure for the softest sound waves, which it can make too stiff or too soft, and so for the displacements, above all in layers, chains or molecules."}, "notes": ["The force constants are from frozen waves at 4 distinct wavevectors, on a superlattice that is at least 11 Å across.", "The LO–TO splitting is from Born charges and ε∞ found by perturbation theory with PBEsol+U, on the crystal as relaxed in PBEsol+U, with a U of 4 eV on uranium, so the longitudinal modes and the highest frequency are less sure than the rest.", "The optical frequencies at Γ are without the shift of the longitudinal modes.", "The sums over the modes are given whether or not the crystal survives to each temperature, and leave out anharmonicity, thermal expansion and the spins' part.", "An instability between the calculated wavevectors could be missed, as could a weak one to a uniform strain.", "The Debye temperature is that of a Debye spectrum with the same mean frequency, and can lie far from the usual one, which rests on the sound waves.", "Wavevectors q are in the reciprocal axes of the conventional cell.", "The vibrations are calculated without spin–orbit coupling, which can shift them with such heavy atoms.", "The remaining notes are on the crystal's structure and ground state.", "The ground state's moments on uranium are the spins alone, without the orbital moments that spin–orbit coupling brings. The real moments on uranium, and their order, may be quite different, or they may vanish.", "In our tests on UO₂, CeO₂ and CeF₃, the gap in r²SCAN+U was about 1 to 3 eV too narrow (against the measured gaps in Chen and Kaltsoyannis, J. Phys. Chem. C 126, 11426, 2022; Lukens et al., Chemical Science, 2023; and Itoh et al., Journal of Luminescence, 2009).", "With spin–orbit coupling a gap in r²SCAN+U is usually too narrow, so it needn't be nearer the real one than the gap without.", "r²SCAN+U can choose the wrong magnetic order, or give one to a crystal that really has none."], "caution": "The crystal's structure or ground state is in some doubt; see the notes after the results.", "structure": {"cell": {"a": 5.638, "c": 15.507}, "sites": [["Li", "3a", 0, 0, 0], ["Li", "9b", 0.0018, 0.3867, 0.4741], ["Li", "9b", 0.0143, 0.7264, 0.5674], ["U", "3a", 0, 0, 0.3557], ["O", "9b", 0.0419, 0.6772, 0.1084], ["O", "9b", 0.0442, 0.3416, 0.9362]], "relaxed_in": "r²SCAN+U (U = 1 eV on uranium)", "starting_structure": "a calculated one from the Alexandria database"}, "values": {"has_imaginary_modes": false, "highest_frequency_cm-1": 768, "optical_frequencies_at_gamma_cm-1": [176, 176, 198, 215, 215, 249, 249, 279, 288, 288, 304, 322, 322, 326, 339, 339, 345, 377, 377, 405, 418, 418, 435, 442, 442, 465, 498, 499, 499, 513, 533, 533, 552, 564, 564, 597, 615, 615, 702], "highest_longitudinal_frequency_at_gamma_cm-1": 740, "frequencies_at_zone_boundary_cm-1": {"q = (1/2, 0, 1/2)": [80, 87, 125, 153, 191, 204, 217, 234, 249, 253, 260, 284, 292, 298, 303, 320, 327, 332, 335, 358, 365, 376, 394, 406, 426, 432, 445, 456, 471, 481, 500, 516, 519, 529, 555, 566, 581, 597, 613, 639, 667, 759], "q = (0, 1/2, 1)": [84, 101, 127, 172, 178, 183, 214, 225, 248, 254, 271, 286, 303, 310, 313, 322, 323, 329, 344, 352, 363, 371, 377, 401, 414, 438, 457, 463, 473, 480, 506, 510, 521, 543, 552, 570, 580, 587, 605, 647, 655, 768], "q = (0, 0, 3/2)": [93, 93, 135, 136, 136, 193, 239, 239, 254, 254, 272, 282, 282, 294, 327, 327, 329, 350, 350, 360, 363, 363, 384, 422, 422, 448, 455, 455, 480, 488, 488, 525, 525, 540, 548, 564, 564, 597, 614, 614, 671, 753]}, "dispersion_cm-1": {"(ζ, 0, 0)": {"ζ = 0": [0, 0, 0, 176, 189, 198, 215, 216, 249, 251, 279, 288, 292, 304, 322, 326, 330, 339, 345, 359, 377, 382, 405, 418, 419, 435, 442, 451, 465, 498, 499, 507, 513, 533, 552, 562, 564, 597, 597, 615, 702, 740], "ζ = 3/4*": [83, 87, 123, 153, 169, 185, 228, 241, 249, 260, 265, 282, 292, 301, 314, 321, 330, 339, 341, 356, 366, 372, 386, 414, 425, 429, 448, 460, 473, 488, 504, 522, 529, 534, 552, 563, 580, 588, 606, 622, 678, 752], "ζ = 3/2": [84, 101, 127, 172, 178, 183, 214, 225, 248, 254, 271, 286, 303, 310, 313, 322, 323, 329, 344, 352, 363, 371, 377, 401, 414, 438, 457, 463, 473, 480, 506, 510, 521, 543, 552, 570, 580, 587, 605, 647, 655, 768]}, "(ζ, ζ, 0)": {"ζ = 0": [0, 0, 0, 176, 189, 198, 215, 216, 249, 251, 279, 288, 292, 304, 322, 326, 330, 339, 345, 359, 377, 382, 405, 418, 419, 435, 442, 451, 465, 498, 499, 507, 513, 533, 552, 562, 564, 597, 597, 615, 702, 740], "ζ = 1/3*": [87, 109, 114, 167, 172, 200, 213, 226, 246, 258, 276, 286, 294, 303, 309, 318, 321, 334, 338, 356, 365, 369, 391, 400, 425, 430, 444, 458, 475, 482, 503, 506, 521, 541, 554, 569, 584, 597, 617, 633, 659, 763], "ζ = 1/2": [84, 101, 127, 172, 178, 183, 214, 225, 248, 254, 271, 286, 303, 310, 313, 322, 323, 329, 344, 352, 363, 371, 377, 401, 414, 438, 457, 463, 473, 480, 506, 510, 521, 543, 552, 570, 580, 587, 605, 647, 655, 768]}, "(0, 0, ζ)": {"ζ = 0": [0, 0, 0, 176, 176, 201, 215, 215, 249, 249, 288, 288, 288, 319, 322, 322, 326, 339, 339, 345, 377, 377, 418, 418, 418, 442, 442, 455, 474, 499, 499, 510, 533, 533, 547, 564, 564, 597, 615, 615, 681, 738], "ζ = 3/4*": [57, 59, 94, 152, 167, 191, 227, 231, 249, 254, 278, 281, 286, 309, 322, 329, 334, 339, 343, 356, 372, 380, 395, 413, 416, 446, 450, 453, 480, 488, 500, 527, 527, 530, 546, 560, 569, 597, 612, 617, 676, 746], "ζ = 3/2": [93, 93, 135, 136, 136, 193, 239, 239, 254, 254, 272, 282, 282, 294, 327, 327, 329, 350, 350, 360, 363, 363, 384, 422, 422, 448, 455, 455, 480, 488, 488, 525, 525, 540, 548, 564, 564, 597, 614, 614, 671, 753]}}, "density_of_states": {"bin_width_cm-1": 40, "percent_of_modes": [0, 1, 5, 2, 6, 5, 8, 11, 10, 7, 7, 8, 6, 7, 7, 5, 2, 0, 2, 1]}, "mean_frequency_cm-1": 386, "mean_frequency_by_element_cm-1": {"Li": 423, "U": 149, "O": 381}, "debye_temperature_of_the_mean_frequency_K": 740, "widest_gap_cm-1": 36, "branch_groups": [{"branches": 40, "range_cm-1": [0, 647], "kinetic_energy_percent": {"Li": 51, "O": 42}}, {"branches": 1, "range_cm-1": [655, 702], "kinetic_energy_percent": {"O": 66, "Li": 32}}, {"branches": 1, "range_cm-1": [738, 768], "kinetic_energy_percent": {"O": 64, "Li": 35}}], "zero_point_energy_meV_per_atom": 71.7, "vibrational_free_energy_meV_per_atom": {"50 K": 72, "100 K": 71, "200 K": 64, "298 K": 51, "600 K": -24, "1000 K": -178}, "vibrational_entropy_J_per_K_mol_atoms": {"50 K": 0.6, "100 K": 2.8, "200 K": 9.5, "298 K": 16.0, "600 K": 30.8, "1000 K": 42.9}, "isochoric_heat_capacity_J_per_K_mol_atoms": {"50 K": 1.5, "100 K": 5.6, "200 K": 13.9, "298 K": 18.5, "600 K": 23.0, "1000 K": 24.2}, "isochoric_specific_heat_at_298_K_J_per_g_K": 0.678, "mean_on_site_force_constant_N_per_m": {"Li": 82, "U": 537, "O": 159}, "rms_displacement_along_one_axis_at_298_K_Å": {"Li": 0.11, "U": 0.06, "O": 0.086}, "rms_displacement_along_one_axis_at_0_K_Å": {"Li": 0.082, "U": 0.026, "O": 0.058}, "rms_displacement_by_axis_at_298_K_Å": {"Li": {"c": 0.113, "perpendicular to c": 0.109}, "U": {"c": 0.056, "perpendicular to c": 0.062}, "O": {"c": 0.086, "perpendicular to c": 0.086}}}, "ground_state": {"method": "r²SCAN+U", "program": "dft", "energy_above_hull_meV_per_atom": 19, "magnetic_order": "ferromagnetic", "kind_of_order_is_decided_in_this_method": false}, "notes_on_the_results": {"notes": ["For the interpolation, each force constant, apart from the dipoles' part, which is summed by Ewald's method, is shared among its pair's periodic images, with weights that fall as the seventh power of their distance, and the shares are then adjusted to meet Born and Huang's conditions of rotational invariance and zero stress. That leaves the modes at the superlattice's own wavevectors as they were calculated.", "The zone's boundary is listed only where a wave doubles the cell. The softest mode there has 75% of its kinetic energy on U and 17% on O.", "The forces are those of its calculated ferromagnetic order at 0 K.", "The dispersion's lines are in the reciprocal axes of the conventional cell, and run from Γ up to the wave that doubles the primitive cell. A point with * is interpolated, which is least sure for the lowest branches, and can make a real mode imaginary, or an imaginary one real. At ζ = 0 the longitudinal modes have their shift for that direction.", "The remaining notes are on the crystal's structure and ground state.", "The crystal lies 19 meV per atom above another structure of this formula, one built by analogy with a form of Li₇BiO₆, in space group P1.", "The magnetic order is undecided, since the lowest states are too close to rank with confidence.", "The gap depends on the order: in r²SCAN+U and on the same k-points, another state, with opposed spins and no net moment, has a gap that is 0.07 eV wider."]}, "run_times": {"this_property": ["r²SCAN+U single point (14 atoms, 128 k-points, spin-polarised): 48 s on 4 vCPUs (Intel Xeon).", "r²SCAN+U single point, 129 runs (spin-polarised): from 18 s (14 atoms, 128 k-points) to 2.0 min (28 atoms, 64 k-points) on 16 vCPUs, summing to 2.3 h.", "PBEsol+U single point, 5 runs (14 atoms, spin-polarised): from 7 s (50 k-points, light settings) to 43 s (320 k-points) on 4 vCPUs (Intel Xeon), summing to 86 s.", "PBEsol+U search for the lowest filling of the orbitals, 2 runs (14 atoms, 16 k-points, spin-polarised, light settings): 5 s each on 4 vCPUs (Intel Xeon).", "PBEsol+U relaxation (14 atoms, 4×4×4 k-mesh, spin-polarised, 5 steps): 47 s on 4 vCPUs (Intel Xeon).", "PBEsol+U single point with band energies, 3 runs (14 atoms, 320 k-points, spin-polarised): from 17 s (bands at 19 k-points) to 19 s (bands at 51 k-points) on 16 vCPUs (Intel Xeon), summing to 55 s.", "PBEsol+U DFPT permittivity and Born charges with their ground state (14 atoms, 4×4×4 k-mesh, spin-polarised): 66 s on 16 vCPUs (Intel Xeon).", "phonopy, phonon spectrum and thermal properties from given force constants (14 atoms): 8 s on 4 vCPUs (AMD EPYC).", "phonopy, phonon spectrum and thermal properties from given force constants (14 atoms): 41 s on 1 vCPU (Intel Xeon).", "phonopy, phonon density of states from given force constants (14 atoms): 18 s on 1 vCPU (Intel Xeon).", "phonopy, phonon dispersion from given force constants (14 atoms): 1 s on 1 vCPU (Intel Xeon).", "Together these used 38 vCPU-hours."]}}